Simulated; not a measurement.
{"formula": "Ga3Ge", "space_group": "I4/mmm", "property": "plasma frequency and Fermi velocity", "method": {"name": "r²SCAN", "program": "The DFT code and BoltzTraP2 26.3.1", "known_error": "In our tests on 28 metals, its plasma frequencies missed the measured ones by 13% in the median and were mostly too high, most of all in the magnets Fe and FeSn, at 1.7 and 2.6 times the measured."}, "notes": ["BoltzTraP2 interpolated the bands from 1635 irreducible k-points. The sums over the Fermi surface are at 300 K, without spin–orbit coupling. The plasma frequency is Drude's, unscreened. All electrons are taken to have one mean free path λ, which isn't calculated. Correlations that make electrons heavier are left out."], "values": {"plasma_frequency_eV": 11.18, "rms_fermi_velocity_1e5_m_per_s": 15.3, "resistivity_times_mean_free_path_1e-16_ohm_m2": 6.27, "lowest_plasma_frequency_eV": 11.09, "highest_plasma_frequency_eV": 11.37, "resistivity_times_mean_free_path_along_best_axis_1e-16_ohm_m2": 6.15, "resistivity_times_mean_free_path_along_worst_axis_1e-16_ohm_m2": 6.33}, "structure": {"cell": {"a": 3.876, "c": 9.743}, "sites": [["Ga", "2a", 0, 0, 0], ["Ga", "4d", 0, 0.5, 0.25], ["Ge", "2b", 0, 0, 0.5]], "relaxed_in": "r²SCAN", "starting_structure": "a calculated one from the Alexandria database"}, "ground_state": {"method": "r²SCAN", "program": "dft", "energy_above_hull_meV_per_atom": 237, "magnetic_order": "none"}, "notes_on_the_results": {"notes": ["The plasma frequency is 11.09 eV in the ab plane and 11.37 along c, with a root mean square of 11.18. On their own k-mesh, these sums have 0.37 states per eV and atom at the Fermi level.", "The resistivity times λ is 6.33 × 10⁻¹⁶ Ω m² in the ab plane and 6.15 along c, with a harmonic mean of 6.27."]}, "run_times": {"this_property": ["r²SCAN single point with band energies, 6 runs (4 atoms, 576 k-points): from 11 s (bands at 100 k-points) to 18 s (bands at 625 k-points) on 4 vCPUs (Intel Xeon), summing to 92 s.", "r²SCAN single point with band energies (4 atoms, 576 k-points, bands at 1,635 k-points): 14 s on 16 vCPUs (Intel Xeon).", "BoltzTraP2, band interpolation and Boltzmann transport, 4 runs (4 atoms, 5 bands): from 9 s (100 irreducible k-points) to 23 s (1,635 irreducible k-points) on 4 vCPUs, summing to 56 s.", "Together these used 14 vCPU-minutes."]}}